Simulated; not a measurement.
{"molecule": "ZrBr", "what": "How zirconium monobromide ionises, takes up an electron and breaks into ions, in the gas", "formula": "BrZr", "about": "Each species is calculated as one molecule in vacuum, in its lowest form found. Molecules are chosen to fill series, and some have never been made.", "series": ["The ions of MBr, in the gas", "The ions of ZrX, in the gas", "The ions of ZrClₙBr, in the gas", "The ions of ZrBrₙ, in the gas", "Ions by the loss of Br from MBr, in the gas", "Ions by the loss of X from ZrX, in the gas", "Ions by the loss of Br from ZrClₙBr, in the gas", "Ions by the loss of Br from ZrBrₙ, in the gas"], "method": {"program": "PySCF 2.15.1, with density fitting. Our own code converges most of its orbitals, by direct minimisation, moves the atoms, and does some of its sums in a faster order.", "structures": "Relaxed in ωB97X-D3(BJ) and def2-TZVP (def2-SVP on C and H past 12 atoms), with core potentials beyond Kr, and with diffuse s and p functions for an anion. Differences of its forces gave the harmonic vibrations. Hirshfeld's charges and spins rest on spherical, spin-restricted Hartree–Fock atoms in their ground configurations, with fractional fillings.", "search": "A neutral's shapes, conformers and spins were searched with the learned potential OrbMol-v2, and then with DFT. Each ion was relaxed in its likely spins, first in def2-SVP, from the neutral's structure, from forms that the potential proposed and, with up to 8 atoms, from stretched and bent ones. It's the lowest form that any start reached, even if its bonds changed. Other isomers weren't searched for, and may lie lower.", "energies": "Differences of single points on those structures, with all electrons and scalar relativity (X2C), in x2c-TZVPPall with diffuse s, p and d functions (on H, x2c-TZVPall with a diffuse s). Each electronic state is the lowest found in ωB97X-D3(BJ), and the other methods start from it. Open shells are unrestricted, and so is a singlet where that was found to lower it. The main method is ωB97M-V, whose VV10 term is added after convergence, and B2GP-PLYP is a double hybrid. Each species has the spin that is lowest in ωB97M-V, unless all three other functionals put another lower. PBE0, and r²SCAN more so, tend to spread a hole or an extra electron too widely, which makes such ions too stable. An anion counts only if it holds its electron, in ωB97M-V and at its own structure, since the energy of one that doesn't depends on the basis.", "CCSD(T)": "On BHandHLYP's determinant of the same state, in x2c-QZVPPall with diffuse s to f functions (on H, x2c-TZVPPall with diffuse s and p). The empty orbitals are cut to the natural ones with fillings over about 10⁻⁴, and MP2 adds the rest. The valence is correlated, with the outer core of groups 1 to 12 and the filled d shell of groups 13 and 14. It isn't extrapolated to a complete basis.", "shared_terms": "Every method's value includes the same spin–orbit shift, from two-component X2C with Boettger's screening, in a split-valence basis, with 30% exact and 70% non-collinear Slater exchange, whose spin part is scaled where a transition metal's spin would otherwise change. In tests that scaling itself lowered a state by up to 0.14 eV (2% of an ionisation energy), and which states had it isn't recorded. The shift can also miss much of a degenerate level's lowering, which matters most in small radicals of heavy metals. Adiabatic values and thresholds are for 0 K, with the same unscaled zero-point energies. Vertical ones have none. An affinity is positive where the anion lies below the neutral.", "neutrals_whose_search_was_refined_in_PBE0-D3(BJ)_in_dft": ["ZrBr"]}, "checks_against_measurements": ["On 24 measured vertical ionisation energies of transition metals' compounds (d⁰ and d¹⁰ halides and oxides, metallocenes and two carbonyls), ωB97M-V is off by a mean of 0.22 eV (2.3%), which passes the limit of 5% that was set beforehand, as do its trends. Its mean signed error is -0.7%, and its largest is 0.64 eV. Its differences between related molecules are 32% off, and 27 of the 30 that are clearly not zero have the right sign. The other methods' mean errors are PBE0-D3(BJ) 3.5% on 24, r²SCAN-D4 4.2% on 24, B2GP-PLYP-D3(BJ) 4.2% on 24, CCSD(T) 1.6% on 16.", "On 23 measured adiabatic ionisation energies of transition metals' compounds (small oxides, carbonyls, Cp compounds and three monofluorides), ωB97M-V is off by a mean of 0.22 eV (2.9%), which passes the limit of 5% that was set beforehand, as do its trends. It had no case like this one, so this counts as unchecked.", "On 36 measured adiabatic electron affinities of transition metals' compounds (mostly oxides and carbonyls, with only two halides), ωB97M-V is off by a mean of 0.20 eV (9.8%), which passes the limit of 12% that was set beforehand, as do its trends. It had no case like this one, so this counts as unchecked.", "On 14 measured vertical detachment energies (two thirds of them of metal halides' closed-shell anions), ωB97M-V is off by a mean of 0.13 eV (2.7%), but that is too few to judge. It gave no value for 1 more. Its mean signed error is -2.0%, and its largest is 0.22 eV. Its differences between related molecules are 17% off, and 5 of the 5 that are clearly not zero have the right sign. The other methods' mean errors are PBE0-D3(BJ) 11.1% on 14, r²SCAN-D4 15.0% on 14, B2GP-PLYP-D3(BJ) 5.4% on 14, CCSD(T) 1.2% on 14.", "On 16 measured thresholds of dissociative ionisation (of halomethanes, three hydrides and three carbonyls), ωB97M-V is off by a mean of 0.25 eV (2.1%), which passes the limit of 3% that was set beforehand, as do its trends. It had no case like this one, so this counts as unchecked.", "Vertical affinities and the other thresholds have no check of their own."], "check_of_the_search": "120 of these molecules, of up to 25 atoms, were drawn at random and calculated again from other starts, with twice the search. Of 63 main-group ones, 59 kept their ionisation energies and adiabatic affinity within 0.05 eV (about 0.5% of an ionisation energy), and in 1 a value changed by over 0.2 eV or only one search found the ion. Of 57 with a transition metal, 54 kept their ionisation energies and adiabatic affinity within 0.05 eV (about 0.5% of an ionisation energy), and in none a value changed by over 0.2 eV or only one search found the ion.", "check_in_a_second_code": "Psi4 1.11 repeated ωB97M-V's single points for 56 small molecules drawn at random, from its own first guess and with no search for the electronic state. Of 99 adiabatic ionisation energies and affinities, 88 agree within 0.02 eV (about 0.2% of an ionisation energy, or 1% of an affinity), and 9 differ by over 0.1 eV. In 8 of those Psi4's total energies are the higher, as they would be if it stopped in a higher state. The median difference is 0.3 meV. ", "doubts": ["One determinant may give only part of the spin–orbit lowering of the free Zr, so thresholds that produce it may be too high.", "One determinant may give only part of the spin–orbit lowering of the free Zr⁺, so thresholds that produce it may be too high.", "One determinant may give only part of the spin–orbit lowering of the free Zr⁻, so thresholds that produce it may be too high.", "Some of these results are doubtful; see the notes after them."], "ionisation": {"vertical_ionisation_energy": {"eV": {"ωB97M-V": 6.59, "PBE0-D3(BJ)": 6.69, "r²SCAN-D4": 6.72, "B2GP-PLYP-D3(BJ)": 6.52, "CCSD(T)": 6.55}, "agreement": "They agree on its sign, and span 0.20 eV (3% of ωB97M-V's).", "of_which_eV": {"spin–orbit": -0.01}}, "adiabatic_ionisation_energy": {"eV": {"ωB97M-V": 6.49, "PBE0-D3(BJ)": 6.57, "r²SCAN-D4": 6.62, "B2GP-PLYP-D3(BJ)": 6.42, "CCSD(T)": 6.45}, "agreement": "They agree on its sign, and span 0.20 eV (3% of ωB97M-V's).", "of_which_eV": {"zero-point": 0.0, "spin–orbit": 0.0}}, "the_ion's_relaxation_from_the_neutral's_structure_in_ωB97M-V_eV": -0.11, "the_orbital_that_is_emptied_in_ωB97M-V": {"percent_on": {"Zr 4d": 91, "beyond the free atoms' filled and partly filled shells": 6}, "rms_radius_Å": 1.4, "without_that_electron_it_is_a": "triplet"}}, "attachment": {"vertical_electron_affinity": {"eV": {"ωB97M-V": 1.12, "PBE0-D3(BJ)": 0.95, "r²SCAN-D4": 0.9, "B2GP-PLYP-D3(BJ)": 1.06, "CCSD(T)": 1.29}, "agreement": "They agree on its sign, and span 0.39 eV (35% of ωB97M-V's).", "of_which_eV": {"spin–orbit": 0.0}}, "adiabatic_electron_affinity": {"eV": {"ωB97M-V": 1.18, "PBE0-D3(BJ)": 0.99, "r²SCAN-D4": 0.94, "B2GP-PLYP-D3(BJ)": 1.13, "CCSD(T)": 1.35}, "agreement": "They agree on its sign, and span 0.41 eV (35% of ωB97M-V's).", "of_which_eV": {"zero-point": 0.0, "spin–orbit": 0.0}}, "anion's_vertical_detachment_energy": {"eV": {"ωB97M-V": 1.21, "PBE0-D3(BJ)": 1.04, "r²SCAN-D4": 0.98, "B2GP-PLYP-D3(BJ)": 1.16, "CCSD(T)": 1.38}, "agreement": "They agree on its sign, and span 0.40 eV (33% of ωB97M-V's).", "of_which_eV": {"spin–orbit": 0.0}}, "the_ion's_relaxation_from_the_neutral's_structure_in_ωB97M-V_eV": -0.06, "the_extra_electron's_orbital_in_the_relaxed_anion_in_ωB97M-V": {"percent_on": {"Zr 5s": 82, "beyond the free atoms' filled and partly filled shells": 12}, "rms_radius_Å": 2.6, "without_that_electron_it_is_a": "quartet"}}, "breaking": {"a_threshold_is": "The least energy that an electron has to bring, for two parts at rest in their lowest forms. An ion can appear later than that, since no barrier or rate of breaking is calculated, and attachment happens only at the molecule's resonances, which aren't calculated either. A negative threshold means that the step gives out energy. To break a bond into neutrals or an ion pair, an electron usually has to excite the molecule first, which can take several eV more than the energy given. Only the breaks that are listed were calculated, and another, such as one within a ligand or the loss of H2 or HX, may need less.", "breaks": [{"parts": [{"species": "Zr", "name": "zirconium atom", "spins": {"Zr": "triplet", "Zr⁺": "quartet", "Zr⁻": "quartet"}, "in_ωB97M-V_eV": {"adiabatic ionisation energy": 6.56, "adiabatic electron affinity": 0.29}}, {"species": "Br", "name": "bromine atom", "spins": {"Br": "doublet", "Br⁺": "triplet", "Br⁻": "singlet"}, "in_ωB97M-V_eV": {"adiabatic ionisation energy": 11.71, "adiabatic electron affinity": 3.23}}], "thresholds": [{"bond dissociation energy at 0 K": "ZrBr → Zr + Br", "eV": {"ωB97M-V": 3.9, "PBE0-D3(BJ)": 4.38, "r²SCAN-D4": 4.46, "B2GP-PLYP-D3(BJ)": 4.02, "CCSD(T)": 3.82}, "agreement": "They agree on its sign, and span 0.64 eV (16% of ωB97M-V's).", "of_which_eV": {"zero-point": -0.02, "spin–orbit": -0.19}}, {"dissociative ionisation": "e⁻ + ZrBr → Zr⁺ + Br + 2 e⁻", "eV": {"ωB97M-V": 10.46, "PBE0-D3(BJ)": 10.7, "r²SCAN-D4": 10.82, "B2GP-PLYP-D3(BJ)": 10.54, "CCSD(T)": 10.45}, "agreement": "They agree on its sign, and span 0.37 eV (4% of ωB97M-V's).", "of_which_eV": {"zero-point": -0.02, "spin–orbit": -0.15}, "dissociation_energy_of_ZrBr⁺_into_these_in_ωB97M-V_eV": 3.97}, {"dissociative ionisation": "e⁻ + ZrBr → Zr + Br⁺ + 2 e⁻", "eV": {"ωB97M-V": 15.61, "PBE0-D3(BJ)": 16.13, "r²SCAN-D4": 16.28, "B2GP-PLYP-D3(BJ)": 15.7, "CCSD(T)": 15.5}, "agreement": "They agree on its sign, and span 0.78 eV (5% of ωB97M-V's).", "of_which_eV": {"zero-point": -0.02, "spin–orbit": -0.24}, "dissociation_energy_of_ZrBr⁺_into_these_in_ωB97M-V_eV": 9.12}, {"dissociative attachment": "e⁻ + ZrBr → Zr⁻ + Br", "eV": {"ωB97M-V": 3.61, "PBE0-D3(BJ)": 3.77, "r²SCAN-D4": 3.79, "B2GP-PLYP-D3(BJ)": 3.83, "CCSD(T)": 3.51}, "agreement": "They agree on its sign, and span 0.32 eV (9% of ωB97M-V's).", "of_which_eV": {"zero-point": -0.02, "spin–orbit": -0.15}, "dissociation_energy_of_ZrBr⁻_into_these_in_ωB97M-V_eV": 4.8}, {"dissociative attachment": "e⁻ + ZrBr → Zr + Br⁻", "eV": {"ωB97M-V": 0.67, "PBE0-D3(BJ)": 1.12, "r²SCAN-D4": 1.14, "B2GP-PLYP-D3(BJ)": 0.79, "CCSD(T)": 0.56}, "agreement": "They agree on its sign, and span 0.58 eV (87% of ωB97M-V's).", "of_which_eV": {"zero-point": -0.02, "spin–orbit": -0.04}, "dissociation_energy_of_ZrBr⁻_into_these_in_ωB97M-V_eV": 1.86}, {"ion pair": "e⁻ + ZrBr → Zr⁺ + Br⁻ + e⁻", "eV": {"ωB97M-V": 7.23, "PBE0-D3(BJ)": 7.44, "r²SCAN-D4": 7.5, "B2GP-PLYP-D3(BJ)": 7.31, "CCSD(T)": 7.19}, "agreement": "They agree on its sign, and span 0.31 eV (4% of ωB97M-V's).", "of_which_eV": {"zero-point": -0.02, "spin–orbit": 0.0}}]}], "notes": ["In ωB97M-V the lowest dissociative ionisation here is e⁻ + ZrBr → Zr⁺ + Br + 2 e⁻, at 10.46 eV. It's the lowest in the other methods too.", "In ωB97M-V the lowest dissociative attachment here is e⁻ + ZrBr → Zr + Br⁻, at 0.67 eV. It's the lowest in the other methods too."]}, "structures": [{"species": "ZrBr", "spin": "quartet", "⟨S²⟩_in_ωB97M-V": 3.75, "spins_relaxed": ["doublet", "quartet"], "electronic_energies_of_other_low_spins_over_this_one_eV": {"doublet": {"ωB97M-V": 0.05, "PBE0-D3(BJ)": 0.24, "r²SCAN-D4": 0.25, "B2GP-PLYP-D3(BJ)": 0.09, "note": "This is a mixture of spins (⟨S²⟩ is 1.02 in ωB97M-V), so the pure doublet's gap may differ much."}}, "in_ωB97X-D3(BJ)": {"parts": [{"part": "Zr", "count": 1, "Hirshfeld_charge_e": 0.26, "Hirshfeld_spin": 2.93}, {"part": "Br", "count": 1, "distances_Å": {"Zr–Br": 2.504}, "Hirshfeld_charge_e": -0.26, "Hirshfeld_spin": 0.07}], "zero_point_energy_eV": 0.017, "harmonic_wavenumbers_cm⁻¹": "275", "atoms_Å": "Zr 0.000 0.000 0.000; Br -2.419 -0.218 -0.608"}}, {"species": "ZrBr⁺", "spin": "triplet", "⟨S²⟩_in_ωB97M-V": 2.0, "spins_relaxed": ["singlet", "triplet"], "electronic_energies_of_other_low_spins_over_this_one_eV": {"singlet": {"ωB97M-V": 0.16, "PBE0-D3(BJ)": 0.22, "r²SCAN-D4": 0.21, "B2GP-PLYP-D3(BJ)": 0.2, "note": "This is a mixture of spins (⟨S²⟩ is 1.00 in ωB97M-V), so the pure singlet's gap may differ much. It's probably about twice as large."}}, "starts_relaxed": {"by DFT": 8}, "in_ωB97X-D3(BJ)": {"parts": [{"part": "Zr", "count": 1, "Hirshfeld_charge_e": 0.99, "Hirshfeld_spin": 1.98}, {"part": "Br", "count": 1, "distances_Å": {"Zr–Br": 2.374}, "Hirshfeld_charge_e": 0.01, "Hirshfeld_spin": 0.02}], "zero_point_energy_eV": 0.021, "harmonic_wavenumbers_cm⁻¹": "344", "atoms_Å": "Zr 0.000 0.000 0.000; Br -2.293 -0.165 -0.592"}}, {"species": "ZrBr⁻", "spin": "triplet", "⟨S²⟩_in_ωB97M-V": 2.04, "spins_relaxed": ["singlet", "triplet", "quintet"], "electronic_energies_of_other_low_spins_over_this_one_eV": {"singlet": {"ωB97M-V": 0.29, "PBE0-D3(BJ)": 0.28, "r²SCAN-D4": 0.23, "B2GP-PLYP-D3(BJ)": 0.31, "note": "This is a mixture of spins (⟨S²⟩ is 1.03 in ωB97M-V), so the pure singlet's gap may differ much. It's probably about twice as large."}}, "starts_relaxed": {"by DFT": 12}, "in_ωB97X-D3(BJ)": {"parts": [{"part": "Zr", "count": 1, "Hirshfeld_charge_e": -0.59, "Hirshfeld_spin": 1.95}, {"part": "Br", "count": 1, "distances_Å": {"Zr–Br": 2.605}, "Hirshfeld_charge_e": -0.41, "Hirshfeld_spin": 0.05}], "zero_point_energy_eV": 0.013, "harmonic_wavenumbers_cm⁻¹": "217", "atoms_Å": "Zr 0.000 0.000 0.000; Br -2.517 -0.181 -0.649"}}], "notes_on_the_results": {"doubts": ["The spin–orbit shift, which is only rough for a transition metal's ions, is 0.24 eV for e⁻ + ZrBr → Zr + Br⁺ + 2 e⁻ (and over 0.1 eV for 3 more thresholds).", "The doublet of ZrBr lies too close to its quartet to be sure of its spin.", "In the reference determinant of B2GP-PLYP-D3(BJ), ZrBr⁻ is a mixture of spins (⟨S²⟩ is 2.22, against 2.00 for a pure triplet), which makes B2GP-PLYP-D3(BJ) less sure.", "In the reference determinant of B2GP-PLYP-D3(BJ), ZrBr⁻ at the neutral's structure is a mixture of spins (⟨S²⟩ is 2.24, against 2.00 for a pure triplet), which makes B2GP-PLYP-D3(BJ) less sure."]}, "run_times": ["ωB97X-D3(BJ) relaxations of a neutral species, with its vibrations, and its single points in four functionals and with spin–orbit coupling, and its ions at that structure, its Hartree–Fock orbitals and its dipole in small fields, in PySCF, 3 runs (1 to 2 atoms): 18 to 366 s each on 4 vCPUs (AMD EPYC).", "CCSD(T) in a quadruple-zeta basis, in PySCF, 9 runs (1 to 2 atoms): 13 to 212 s each on 4 vCPUs (AMD EPYC, Intel Xeon).", "ωB97X-D3(BJ) relaxations of a cation, with its vibrations, and its single points in four functionals and with spin–orbit coupling, in PySCF, 3 runs (1 to 2 atoms): 17 to 192 s each on 4 vCPUs (AMD EPYC).", "ωB97X-D3(BJ) relaxations of an anion, with its vibrations, and its single points in four functionals and with spin–orbit coupling, in PySCF, 3 runs (1 to 2 atoms): 22 to 492 s each on 4 vCPUs (AMD EPYC)."]}